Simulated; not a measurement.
{"formula": "BeSeO3·H2O", "space_group": "P2_12_12_1", "property": "point defect", "of": {"defect": "C on O's site", "site": ["O", "4a", 0.21, 0.8302, 0.8841]}, "method": {"name": "r²SCAN supercell at one k-point, searched from several starting structures in PBEsol, relaxed in VASP, given its energies by single points in our DFT code, corrected for its size, and set against HSE06's band edges", "program": "VASP 6.6.1 for the supercells' structures, with our DFT code for their energies, our DFT code for the band edges and the permittivity, and pydefect 0.10.1 for the correction", "known_error": "Twenty-four acceptors' levels were 0.26 eV from measured ones on average, and mostly too deep; formation energies were 0.5 eV off for Schottky and Frenkel pairs, nearly all in halides, and a like calculation of neutral oxygen vacancies was 0.8 eV off. All those tests but the oxygen vacancies' had VASP's energies for the supercells, and not our DFT code's. The cells weren't relaxed again in our DFT code, which would usually change the energies only slightly."}, "notes": ["H₂ and O₂ are taken as no richer than at 1000 K and 1 bar, and all else is at 0 K.", "The remaining notes are on the crystal's structure and ground state.", "The gap in r²SCAN is typically 20 to 30% too narrow, by our tests."], "caution": "Some of these results are doubtful; see the notes after them.", "values": {"host_band_gap_eV": 6.58, "stable_charges": null, "transition_levels": [{"charges": "+4/+3", "above_valence_band_eV": 0.65, "below_conduction_band_eV": 5.93}, {"charges": "+3/+2", "above_valence_band_eV": 0.9, "below_conduction_band_eV": 5.68}, {"charges": "+2/+1", "above_valence_band_eV": 1.77, "below_conduction_band_eV": 4.81}, {"charges": "+1/0", "above_valence_band_eV": null, "below_conduction_band_eV": null}, {"charges": "0/-1", "above_valence_band_eV": null, "below_conduction_band_eV": null}, {"charges": "-1/-2", "above_valence_band_eV": 3.6, "below_conduction_band_eV": 2.98}], "formation_energy_with_fermi_level_at_valence_band_top_eV": {"+4": null, "+3": 1.95, "+2": 2.85, "+1": 4.62, "0": null, "-1": 10.79, "-2": 14.38}, "formation_energy_with_fermi_level_in_mid_gap_eV": null, "growth_for_these_energies": {"favours_the_defect": "most", "chemical_potentials_from_elements_at_0_K_eV": {"C": -1.84, "O": -1.23}, "in_equilibrium_with": ["elemental Se", "solid H₂O from the Materials Project", "solid Be(OH)₂ from the Materials Project", "solid BeCO₃ from our own calculations"]}, "unpaired_electrons": {"+4": null, "+3": 1, "+2": 0, "+1": 1, "0": 0, "-1": 1, "-2": 0}}, "structure": {"cell": {"a": 5.593, "b": 7.524, "c": 7.819}, "sites": [["Be", "4a", 0.114, 0.2383, 0.2323], ["H", "4a", 0.1325, 0.5918, 0.5588], ["H", "4a", 0.2269, 0.5381, 0.1845], ["Se", "4a", 0.2077, 0.0842, 0.5764], ["O", "4a", 0.091, 0.0874, 0.0836], ["O", "4a", 0.1614, 0.767, 0.2117], ["O", "4a", 0.21, 0.8302, 0.8841], ["O", "4a", 0.2336, 0.4152, 0.142]], "relaxed_in": "r²SCAN", "starting_structure": "a calculated one from the Materials Project"}, "ground_state": {"method": "r²SCAN", "program": "our DFT code", "energy_above_hull_meV_per_atom": 0, "magnetic_order": "none"}, "notes_on_the_results": {"notes": ["Charges from +4 to −2 were calculated, in a supercell of 128 atoms whose images lie 11.2 Å apart. There, at one mean-value k-point, away from Γ, VASP relaxed 24 defect structures with PBEsol, and then, with r²SCAN, the best at each charge that the defect held. A relaxation stops, often at its first step in the second functional, once it is predicted to gain under 4 meV more in the first or 8 meV in the second, and that gain is counted. One that runs out of steps may have up to 50 meV left. The size correction (after Kumagai and Oba) uses a static permittivity of 4.4 to 6.1 by axis. Of three sites it is on the one that is lowest in PBEsol at a charge of −2. Its other charges were started only there, and on another site its levels may differ. Of the four sites that O has, only three were calculated.", "Aligned by the mean electrostatic potential, HSE06's valence-band top lies 0.70 eV below r²SCAN's, and its conduction-band bottom 0.45 eV above r²SCAN's, whose gap is 5.43 eV with the supercell's settings. Unless it is said below, a deep level stays put while those edges move, so its depth changes by that edge's shift.", "The formation energies and levels are from single points in our DFT code with r²SCAN, at the same k-point, on the structures that VASP relaxed: the perfect cell's and the defect's at charges of +4, +3, +2, +1, 0, −1 and −2. The elements' energies are our DFT code's too, as the chemical potentials are. The structures, the spins, the orbitals that decide which states count and the relaxation that follows a capture are VASP's. So are r²SCAN's own gap and band edges above, and the energy by which the perfect crystal traps a carrier, which therefore compares only roughly with the energies here.", "At a charge of −2, it has 1 Be at 1.76 Å and 2 Se at 1.79 to 1.84 Å, where O had 1 Be at 1.63 Å and 1 Se at 1.70 Å, and lies 0.4 Å off the site, and one H atom has moved 1.3 Å towards the defect's site. At a charge of −1, with one unpaired electron and 68% of the atoms' spin on one C, it has 1 Be at 1.82 Å and 2 Se at 1.90 to 1.94 Å, where O had 1 Be at 1.63 Å and 1 Se at 1.70 Å, and lies 0.3 Å off the site, and one H atom has moved 1.3 Å towards the defect's site. At a charge of +1, with one unpaired electron and 60% of the atoms' spin on one Se, it has 1 O at 1.20 Å, where O had 1 Be at 1.63 Å and 1 Se at 1.70 Å (of which 1 Be is now 1.86 Å away and 1 Se is now 2.18 Å away), and lies 0.4 Å off the site, and one O atom has moved 1.5 Å towards the defect's site. At a charge of +2, it has 1 O at 1.18 Å, where O had 1 Be at 1.63 Å and 1 Se at 1.70 Å (of which 1 Be is now 1.88 Å away and 1 Se is now 2.28 Å away), and lies 0.3 Å off the site, and one O atom has moved 1.5 Å towards the defect's site. At a charge of +3, with one unpaired electron and 51% of the atoms' spin on one Se, it has 1 O at 1.15 Å, where O had 1 Be at 1.63 Å and 1 Se at 1.70 Å (of which 1 Be is now 3.20 Å away and 1 Se is now 2.51 Å away), and lies 0.7 Å off the site, and one Be atom has moved 2.5 Å away from the defect's site.", "At a charge of 0 it or the atoms near it can rearrange, but the best such structure that was found misses being stable by 0.37 eV where it comes nearest: it has 1 Be at 1.82 Å and 2 Se at 1.82 to 1.85 Å, where O had 1 Be at 1.63 Å and 1 Se at 1.70 Å, and lies 0.7 Å off the site, and one O atom has moved 0.9 Å towards the defect's site.", "The following capture's numbers are only for information, and aren't settled, since the energy of one of its two charges isn't. At a charge of 0 the defect can capture a hole from the valence-band top, which frees 3.45 eV. The atoms then rearrange, by 16.9 amu^½ Å in mass-weighted distance, and give 2.53 eV to phonons, so the emission peaks at 0.92 eV. Of that relaxation, 0.31 eV is the correction for the cell's size, mostly for the ions' polarisation beyond it. The motion and its forces are only those within the cell. An atom moves by 1.5 Å or more, so that distance is too long if a like site lies nearer. By the forces that set off that motion, the phonons' mean energy is 49 meV, and so the Huang–Rhys factor is 52. That makes the band 0.83 eV wide at half its height in the cold, and 0.96 eV at 300 K. The two states' parabolas cross 0.08 eV up, which is the classical barrier to capture without light. Any error in HSE06's gap passes into these energies. This capture is at the level (+1/0), 3.45 eV above the valence-band top and 3.13 eV below the conduction-band bottom. That isn't among the levels above, since the state at a charge of 0 misses being stable by 0.37 eV where it comes nearest. In that state, it has 1 Be at 1.82 Å and 2 Se at 1.82 to 1.85 Å, where O had 1 Be at 1.63 Å and 1 Se at 1.70 Å, and lies 0.7 Å off the site, and one O atom has moved 0.9 Å towards the defect's site.", "The closed shell at a charge of 0 came out unstable beside a stable open one, from whose structure it wasn't started. So a lower form or spin of it may have been missed, and its energy and levels aren't settled. That charge may be the lowest in mid-gap, so the energy there isn't settled.", "These numbers aren't settled, and are only for information. With the Fermi level at the valence-band top, the formation energy came out at 8.07 eV at a charge of 0. Counted from the valence-band top, the runs put the level (+1/−1) at 3.08 eV.", "The size correction reaches 4.4 eV, so the energy at a charge of +4 and +3 is less sure. The level (+4/+3) lies inside r²SCAN's own valence band, and would leave the gap if it moved with that edge to HSE06's. By this method, the last hole at a charge of +4 and +3 is bound hardly more deeply, if at all, than one that traps itself in the perfect crystal, which gains 0.72 eV with its self-interaction avoided. So it may belong or pass to the host, and those charges may not be stable. Its structure at a charge of +4 isn't described here, and may differ by bonds that are broken or made. No charge more positive than +4 was calculated, though it may reach one, so a level may be missing, and the formation energy too high. Only the nearest neighbours are listed, so longer bonds may be left out. HSE06 often makes so wide a gap too narrow, by a few tenths of an eV or, in the widest, by over 2 eV, so levels may lie further from one edge or both than is given, and one just inside the true gap may be missed. The edges' error also passes into the formation energies of charged states, and of those with a shallow or localised carrier.", "At one or more charges, the potentials at the distant atoms, on which the correction for the supercell's size is aligned, disagree among themselves. So that correction is unusually uncertain there, and the values that it's likeliest to spoil aren't given.", "With two or more holes, this defect may have a lower structure than the search found, since the atoms around it can then bond or move in more ways than were tried. So the values that this is likeliest to change aren't given, and the others are for the structures that were found."]}, "run_times": {"this_property": ["Our DFT code, r²SCAN single point (32 atoms, 36 k-points): 30 s on 4 vCPUs (Intel Xeon).", "Our DFT code, HSE06 single point with band energies (32 atoms, 16 k-points, bands at 1 k-point): 62 s on 16 vCPUs (AMD EPYC).", "Our DFT code, r²SCAN single point with band energies (32 atoms, 54 k-points, bands at 4 k-points): 25 s on 4 vCPUs (AMD EPYC).", "Our DFT code, r²SCAN DFPT Γ-point phonons, permittivity and Born charges with their ground state (32 atoms, 36 k-points, further k-points of its own for the field's response): 80 s on 16 vCPUs (AMD EPYC).", "pydefect, finite-size charge corrections, 32 runs: 2 to 3 s each on 4 vCPUs, summing to 85 s.", "Our DFT code, r²SCAN single point, 8 runs (128 atoms, 1 k-point): from 34 s (charged cell) to 1.9 min (spin-polarised, charged cell) on 4 vCPUs (Intel Xeon), summing to 9.2 min.", "Its runs, timed or not, include those on the perfect crystal, and any on an element, but not those behind its hull of competing phases."]}}